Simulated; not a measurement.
{"material": "LaC₂ on 6H-SiC(000-1)", "family": "contacts to silicon carbide", "design": {"semiconductor": "6H-SiC", "face": "(000-1)", "contact": "LaC2"}, "name": "LaC₂ on 6H-SiC(000-1)", "semiconductor": "6H-SiC", "semiconductor_face": "(000-1)", "contact": "LaC2", "contact_structure": "relaxed from COD 4124622", "contact_space_group": "I4/mmm", "spin": "none, so any magnetic order is left out", "terminating_element": null, "segregated_element": null, "method": "Periodic cells of alternating semiconductor and contact, each with two interfaces and its own orientation of the contact, which takes the strain. The learned potential PET-MAD chose each cell's endings and arrangement. Our DFT code then relaxed all but the semiconductor's middle in r²SCAN (PAW, 480 eV). A barrier joins r²SCAN's Fermi level to the bulk's HSE06 band edges through the electrostatic potential in that middle, with spin–orbit coupling in the valence edge. It is the named face's, and the interface energy is the mean of that face's and the opposite one's. The interface energy is against the bulk semiconductor and the strained contact, whose strain energy is the learned potential's, at the chemical potentials given, which are in the middle of any range that is left free, and against the pure element for any added atoms. That with no reservoir has each cell at the potentials that favour it least, of those that the two crystals allow. A relaxation has settled once its forces are under 0.12 eV/Å and the next step promises under 0.03 eV, or once they are under 0.35 eV/Å and two steps have gained under 0.03 eV.", "check_against_measurements": {"summary": "This method failed its comparison with measurements on such contacts. Against 8 published barriers of cleanly laid or reacted contacts on bare 6H-SiC, it was 0.39 eV off (root mean square), and 0.18 eV too high on average. Seven more, on oxygen-covered 3C-SiC, were 0.71 eV too low. Over all 15, the difference between two contacts was 0.51 eV off, which is worse than the 0.41 eV of predicting none, and had the right sign in only 12 of 23 pairs that differ by 0.2 eV or more. Most compounds, and interface energies, are unchecked. The calculated gaps are 0.11 to 0.14 eV under the measured ones in Hara's thesis (Kyoto University). So these values are this method's, and aren't known to be a real contact's.", "properties": {}}, "notes": ["on this polar face the barrier is rough, as the potential's slope in the semiconductor's middle is followed in a straight line to the face", "every interface is clean and at 0 K; the search lets the outer 3 to 4 Å of each crystal mix, which for a reactive metal can take up most or all of the contact, as that may be only 11 Å thick", "the search is short and can miss the lowest arrangement, and the barriers have no image lowering or band bending", "the k-mesh is shifted to leave out the zone's centre, so states at a band's very edge aren't sampled; a negative barrier means that the Fermi level lies in the band, and its size is rough", "VASP supplied the band edges' small steps from the k-mesh to the true extrema, and the spin–orbit shift", "the search could add or remove outer atoms, so the element that meets the contact needn't be the one that usually ends this face"], "electron_barrier_eV": 1.96, "hole_barrier_eV": 0.95, "hse06_band_gap_eV": 2.91, "interface_energy_J_per_m2": 1.74, "interface_energy_with_no_reservoir_J_per_m2": 1.94, "values_are": "means over the cells", "cells_without_a_result": 0, "barrier_standard_error_eV": 0.25, "barrier_standard_error_is": "from these cells' scatter", "chemical_potentials_against_the_elements_eV": {"Si": -0.41, "C": -0.3, "La": -0.6}, "cells": [{"contact_face": "(001)", "contact_strains_percent": [-0.9, -4.7], "area_angstrom2": 73.8, "formula": "C120La20Si81", "electron_barrier_eV": 1.45, "hole_barrier_eV": 1.46, "interface_energy_J_per_m2": 1.72, "rough_electron_barrier_at_the_opposite_face_eV": 0.94, "k_mesh": [6, 2, 1], "largest_force_eV_per_angstrom": 0.06, "relaxation_settled": true, "thickest_mixed_layer_angstrom": 0.0, "contact_atoms": 58, "contact_atoms_over_3.6_angstrom_from_the_semiconductors": 31, "structure_from_the_learned_potential": {"lattice_angstrom": [[4.615, 2.664, 0.0], [-9.23, 10.658, 0.0], [5.427, -2.606, 35.823]], "species": ["C", "C", "C", "C", "C", "La", "La", "La", "La", "La", "C", "C", "C", "C", "C", "Si", "Si", "Si", "Si", "Si", "Si", "Si", "Si", "Si", "C", "C", "C", "C", "C", "C", "C", "C", "C", "Si", "Si", "Si", "Si", "Si", "Si", "Si", "Si", "Si", "C", "C", "C", "C", "C", "C", "C", "C", "C", "Si", "Si", "Si", "Si", "Si", "Si", "Si", "Si", "Si", "C", "C", "C", "C", "C", "C", "C", "C", "C", "Si", "Si", "Si", "Si", "Si", "Si", "Si", "Si", "Si", "C", "C", "C", "C", "C", "C", "C", "C", "C", "Si", "Si", "Si", "Si", "Si", "Si", "Si", "Si", "Si", "C", "C", "C", "C", "C", "C", "C", "C", "C", "Si", "Si", "Si", "Si", "Si", "Si", "Si", "Si", "Si", "C", "C", "C", "C", "C", "C", "C", "C", "C", "Si", "Si", "Si", "Si", "Si", "Si", "Si", "Si", "Si", "C", "C", "C", "C", "C", "C", "C", "C", "C", "Si", "Si", "Si", "Si", "Si", "Si", "Si", "Si", "Si", "C", "C", "C", "C", "C", "C", "C", "C", "C", "Si", "Si", "Si", "Si", "Si", "Si", "Si", "Si", "Si", "C", "C", "C", "C", "C", "C", "C", "C", "C", "C", "C", "C", "C", "La", "La", "La", "La", "La", "C", "C", "C", "C", "C", "C", "C", "C", "C", "C", "La", "La", "La", "La", "La", "C", "C", "C", "C", "C", "C", "C", "C", "C", "C", "La", "La", "La", "La", "La", "C", "C", "C", "C", "C"], "cartesian_positions_angstrom": [[-4.477, 9.864, -13.703], [-1.68, 4.958, -13.58], [1.904, 4.069, -13.59], [-0.909, 8.871, -13.571], [-8.175, 10.78, -13.583], [-3.158, 7.457, -13.284], [-5.912, 12.208, -13.344], [-6.782, 8.534, -13.309], [-0.302, 2.554, -13.265], [0.518, 6.474, -13.252], [-4.471, 9.879, -12.385], [1.842, 4.143, -12.287], [-1.654, 4.88, -12.275], [-1.012, 8.968, -12.257], [-8.147, 10.652, -12.267], [-4.573, 9.801, -10.518], [-7.772, 9.914, -10.482], [-1.456, 9.636, -10.474], [-1.551, 4.517, -10.418], [1.594, 4.397, -10.422], [-0.039, 7.119, -10.314], [-0.007, 1.741, -10.327], [-3.097, 7.052, -10.301], [3.024, 1.787, -10.323], [-6.168, 8.876, -10.028], [-0.004, 3.585, -9.836], [-3.054, 3.536, -9.832], [-4.606, 11.559, -9.826], [-3.067, 8.888, -9.826], [3.07, 3.551, -9.684], [-1.545, 6.213, -9.672], [-4.614, 6.2, -9.64], [1.525, 0.904, -9.652], [-6.156, 8.883, -7.971], [-3.074, 8.889, -7.904], [-4.608, 11.548, -7.907], [0.0, 3.562, -7.889], [-3.069, 3.55, -7.886], [-1.541, 6.215, -7.814], [3.074, 3.553, -7.824], [-4.622, 6.214, -7.803], [-7.698, 11.545, -7.812], [-3.063, 10.668, -7.301], [-6.138, 10.642, -7.286], [-4.624, 8.017, -7.285], [-1.532, 2.677, -7.253], [0.014, 5.328, -7.251], [-3.078, 5.314, -7.225], [1.526, 2.673, -7.23], [-1.559, 7.997, -7.227], [-4.621, 13.306, -7.232], [-6.143, 10.648, -5.366], [-4.62, 8.008, -5.365], [-3.069, 10.663, -5.374], [-3.076, 5.322, -5.335], [-1.548, 7.998, -5.338], [-1.535, 2.672, -5.348], [0.008, 5.327, -5.346], [-0.002, -0.009, -5.341], [1.534, 2.668, -5.338], [1.544, 0.883, -4.73], [-6.155, 8.881, -4.729], [-4.61, 11.537, -4.73], [-4.616, 6.226, -4.729], [-3.083, 8.89, -4.729], [1.54, 6.214, -4.715], [-1.535, 6.217, -4.721], [3.078, 3.556, -4.722], [-0.001, 3.555, -4.716], [1.538, 0.888, -2.831], [-6.153, 8.882, -2.831], [-4.615, 11.546, -2.831], [-4.615, 6.217, -2.831], [-3.077, 8.882, -2.831], [1.538, 6.217, -2.831], [-1.538, 6.217, -2.831], [3.077, 3.553, -2.831], [0.0, 3.553, -2.831], [0.0, 1.776, -2.204], [-7.692, 9.77, -2.204], [-6.153, 12.434, -2.204], [-1.538, 9.77, -2.204], [-4.615, 9.77, -2.204], [0.0, 7.105, -2.204], [-3.077, 7.105, -2.204], [1.538, 4.441, -2.204], [-1.538, 4.441, -2.204], [0.0, 1.776, -0.317], [-7.692, 9.77, -0.317], [-6.153, 12.434, -0.317], [-1.538, 9.77, -0.317], [-4.615, 9.77, -0.317], [0.0, 7.105, -0.317], [-3.077, 7.105, -0.317], [1.538, 4.441, -0.317], [-1.538, 4.441, -0.317], [-6.153, 10.658, 0.307], [-4.615, 7.993, 0.307], [-3.077, 10.658, 0.307], [-3.077, 5.329, 0.307], [-1.538, 7.993, 0.307], [-1.538, 2.664, 0.307], [0.0, 5.329, 0.307], [0.0, 0.0, 0.307], [1.538, 2.664, 0.307], [-6.153, 10.658, 2.2], [-4.615, 7.993, 2.2], [-3.077, 10.658, 2.2], [-3.077, 5.329, 2.2], [-1.538, 7.993, 2.2], [-1.538, 2.664, 2.2], [0.0, 5.329, 2.2], [0.0, 0.0, 2.2], [1.538, 2.664, 2.2], [0.0, 1.776, 2.831], [-7.692, 9.77, 2.831], [-6.153, 12.434, 2.831], [-1.538, 9.77, 2.831], [-4.615, 9.77, 2.831], [0.0, 7.105, 2.831], [-3.077, 7.105, 2.831], [1.538, 4.441, 2.831], [-1.538, 4.441, 2.831], [-0.005, 1.777, 4.725], [-7.692, 9.77, 4.717], [-6.156, 12.436, 4.721], [-1.537, 9.769, 4.718], [-4.614, 9.768, 4.718], [0.003, 7.099, 4.72], [-3.074, 7.102, 4.717], [1.537, 4.438, 4.729], [-1.538, 4.433, 4.724], [1.537, 0.885, 5.346], [-6.153, 8.883, 5.344], [-4.616, 11.545, 5.343], [-4.614, 6.214, 5.341], [-3.074, 8.879, 5.344], [1.537, 6.217, 5.356], [-1.539, 6.214, 5.345], [3.078, 3.548, 5.356], [-0.001, 3.549, 5.355], [-4.61, 6.221, 7.222], [-4.607, 11.544, 7.224], [1.538, 0.896, 7.232], [-1.529, 6.208, 7.229], [-3.078, 8.876, 7.23], [-6.157, 8.879, 7.231], [3.069, 3.556, 7.257], [1.541, 6.204, 7.256], [-0.018, 3.539, 7.26], [-4.618, 7.988, 7.846], [-3.08, 10.654, 7.847], [-0.011, 5.328, 7.862], [1.535, 2.65, 7.863], [-1.524, 7.983, 7.856], [-6.152, 10.67, 7.859], [-1.547, 2.656, 7.877], [-3.081, 5.346, 7.867], [-9.215, 10.64, 7.87], [-1.595, 8.017, 9.723], [-6.158, 10.591, 9.727], [4.55, 2.689, 9.743], [-3.083, 5.255, 9.74], [-4.615, 8.076, 9.735], [-3.001, 10.612, 9.736], [0.074, 5.277, 9.767], [1.534, 2.747, 9.77], [-1.538, 2.659, 9.845], [-0.0, 3.549, 10.365], [-3.074, 8.875, 10.344], [-6.153, 8.88, 10.35], [3.081, 3.534, 10.375], [-3.085, 3.559, 10.368], [1.534, 0.881, 10.437], [-1.542, 6.211, 10.435], [-4.636, 6.233, 10.439], [-4.607, 11.513, 10.445], [-4.818, 6.522, 11.809], [-4.448, 11.205, 11.813], [1.449, 0.987, 11.84], [-1.492, 6.076, 11.838], [-2.801, 8.326, 12.888], [-6.491, 9.384, 12.903], [3.454, 2.826, 12.934], [-3.508, 4.223, 12.922], [-0.052, 3.511, 13.008], [-5.044, 6.897, 13.011], [-4.238, 10.824, 13.017], [1.389, 1.088, 13.12], [-1.431, 5.967, 13.117], [2.497, 4.983, 13.606], [3.675, 2.448, 15.544], [-6.46, 9.349, 15.492], [-3.727, 4.607, 15.514], [0.04, 3.558, 15.623], [-2.81, 8.361, 15.473], [2.32, 4.869, 16.102], [1.383, 1.103, 16.153], [-5.094, 6.986, 16.087], [-1.408, 5.936, 16.122], [-4.17, 10.712, 16.13], [3.69, 2.433, 16.827], [-6.478, 9.379, 16.785], [-3.712, 4.6, 16.796], [-0.005, 3.523, 16.898], [-2.789, 8.318, 16.765], [2.296, 4.841, 18.733], [1.368, 1.118, 18.726], [-5.101, 6.981, 18.644], [-1.395, 5.918, 18.688], [-4.164, 10.692, 18.706], [-3.698, 4.585, 19.433], [-0.026, 3.515, 19.496], [-6.484, 9.384, 19.425], [-2.783, 8.288, 19.396], [3.696, 2.414, 19.468], [2.302, 4.787, 20.016], [1.339, 1.158, 20.018], [-5.124, 6.994, 19.935], [-1.382, 5.915, 19.981], [-4.142, 10.648, 19.999]]}, "structure_relaxed_in_r2scan": {"lattice_angstrom": [[4.615, 2.664, 0.0], [-9.23, 10.658, 0.0], [5.405, -2.598, 35.85]], "species": ["C", "C", "C", "C", "C", "La", "La", "La", "La", "La", "C", "C", "C", "C", "C", "Si", "Si", "Si", "Si", "Si", "Si", "Si", "Si", "Si", "C", "C", "C", "C", "C", "C", "C", "C", "C", "Si", "Si", "Si", "Si", "Si", "Si", "Si", "Si", "Si", "C", "C", "C", "C", "C", "C", "C", "C", "C", "Si", "Si", "Si", "Si", "Si", "Si", "Si", "Si", "Si", "C", "C", "C", "C", "C", "C", "C", "C", "C", "Si", "Si", "Si", "Si", "Si", "Si", "Si", "Si", "Si", "C", "C", "C", "C", "C", "C", "C", "C", "C", "Si", "Si", "Si", "Si", "Si", "Si", "Si", "Si", "Si", "C", "C", "C", "C", "C", "C", "C", "C", "C", "Si", "Si", "Si", "Si", "Si", "Si", "Si", "Si", "Si", "C", "C", "C", "C", "C", "C", "C", "C", "C", "Si", "Si", "Si", "Si", "Si", "Si", "Si", "Si", "Si", "C", "C", "C", "C", "C", "C", "C", "C", "C", "Si", "Si", "Si", "Si", "Si", "Si", "Si", "Si", "Si", "C", "C", "C", "C", "C", "C", "C", "C", "C", "Si", "Si", "Si", "Si", "Si", "Si", "Si", "Si", "Si", "C", "C", "C", "C", "C", "C", "C", "C", "C", "C", "C", "C", "C", "La", "La", "La", "La", "La", "C", "C", "C", "C", "C", "C", "C", "C", "C", "C", "La", "La", "La", "La", "La", "C", "C", "C", "C", "C", "C", "C", "C", "C", "C", "La", "La", "La", "La", "La", "C", "C", "C", "C", "C"], "cartesian_positions_angstrom": [[-4.483, 9.895, -13.72], [-1.65, 4.981, -13.593], [1.939, 4.054, -13.618], [-0.86, 8.851, -13.528], [-8.196, 10.824, -13.544], [-3.164, 7.523, -13.288], [-5.912, 12.195, -13.414], [-6.778, 8.556, -13.322], [-0.282, 2.58, -13.279], [0.565, 6.49, -13.239], [-4.486, 9.894, -12.39], [1.857, 4.136, -12.318], [-1.62, 4.896, -12.29], [-0.983, 8.924, -12.209], [-8.212, 10.697, -12.224], [-4.574, 9.805, -10.52], [-7.768, 9.901, -10.441], [-1.461, 9.644, -10.44], [-1.544, 4.522, -10.438], [1.604, 4.391, -10.449], [-0.068, 7.162, -10.334], [0.027, 1.691, -10.35], [-3.11, 7.034, -10.316], [3.023, 1.774, -10.37], [-6.164, 8.877, -10.002], [0.002, 3.559, -9.876], [-3.071, 3.547, -9.877], [-4.606, 11.553, -9.805], [-3.072, 8.881, -9.82], [3.079, 3.546, -9.706], [-1.543, 6.214, -9.678], [-4.625, 6.207, -9.604], [1.539, 0.892, -9.625], [-6.158, 8.88, -7.951], [-3.075, 8.885, -7.9], [-4.609, 11.547, -7.899], [0.001, 3.552, -7.908], [-3.077, 3.55, -7.906], [-1.541, 6.216, -7.824], [3.078, 3.549, -7.845], [-4.623, 6.214, -7.787], [-7.692, 11.544, -7.803], [-3.066, 10.663, -7.283], [-6.137, 10.64, -7.266], [-4.623, 8.016, -7.264], [-1.536, 2.675, -7.266], [0.013, 5.323, -7.259], [-3.077, 5.31, -7.226], [1.528, 2.675, -7.234], [-1.56, 7.992, -7.216], [-4.622, 13.309, -7.225], [-6.144, 10.647, -5.36], [-4.621, 8.008, -5.357], [-3.07, 10.662, -5.368], [-3.076, 5.317, -5.339], [-1.552, 7.993, -5.336], [-1.537, 2.671, -5.357], [0.008, 5.324, -5.353], [-0.005, -0.009, -5.342], [1.532, 2.67, -5.344], [1.542, 0.885, -4.728], [-6.156, 8.881, -4.721], [-4.612, 11.539, -4.724], [-4.617, 6.222, -4.727], [-3.083, 8.889, -4.721], [1.539, 6.211, -4.717], [-1.536, 6.212, -4.72], [3.075, 3.556, -4.722], [-0.003, 3.554, -4.718], [1.538, 0.888, -2.831], [-6.153, 8.882, -2.831], [-4.615, 11.546, -2.831], [-4.615, 6.217, -2.831], [-3.077, 8.882, -2.831], [1.538, 6.217, -2.831], [-1.538, 6.217, -2.831], [3.077, 3.553, -2.831], [0.0, 3.553, -2.831], [0.0, 1.776, -2.204], [-7.692, 9.77, -2.204], [-6.153, 12.434, -2.204], [-1.538, 9.77, -2.204], [-4.615, 9.77, -2.204], [0.0, 7.105, -2.204], [-3.077, 7.105, -2.204], [1.538, 4.441, -2.204], [-1.538, 4.441, -2.204], [0.0, 1.776, -0.317], [-7.692, 9.77, -0.317], [-6.153, 12.434, -0.317], [-1.538, 9.77, -0.317], [-4.615, 9.77, -0.317], [0.0, 7.105, -0.317], [-3.077, 7.105, -0.317], [1.538, 4.441, -0.317], [-1.538, 4.441, -0.317], [-6.153, 10.658, 0.307], [-4.615, 7.993, 0.307], [-3.077, 10.658, 0.307], [-3.077, 5.329, 0.307], [-1.538, 7.993, 0.307], [-1.538, 2.664, 0.307], [0.0, 5.329, 0.307], [0.0, 0.0, 0.307], [1.538, 2.664, 0.307], [-6.153, 10.658, 2.2], [-4.615, 7.993, 2.2], [-3.077, 10.658, 2.2], [-3.077, 5.329, 2.2], [-1.538, 7.993, 2.2], [-1.538, 2.664, 2.2], [0.0, 5.329, 2.2], [0.0, 0.0, 2.2], [1.538, 2.664, 2.2], [0.0, 1.776, 2.831], [-7.692, 9.77, 2.831], [-6.153, 12.434, 2.831], [-1.538, 9.77, 2.831], [-4.615, 9.77, 2.831], [0.0, 7.105, 2.831], [-3.077, 7.105, 2.831], [1.538, 4.441, 2.831], [-1.538, 4.441, 2.831], [-0.006, 1.778, 4.723], [-7.695, 9.771, 4.716], [-6.158, 12.437, 4.72], [-1.539, 9.768, 4.717], [-4.616, 9.769, 4.717], [0.0, 7.098, 4.72], [-3.077, 7.101, 4.716], [1.535, 4.438, 4.728], [-1.539, 4.433, 4.723], [1.534, 0.885, 5.344], [-6.155, 8.883, 5.341], [-4.619, 11.544, 5.34], [-4.618, 6.213, 5.34], [-3.075, 8.878, 5.341], [1.535, 6.217, 5.353], [-1.543, 6.213, 5.343], [3.076, 3.548, 5.353], [-0.003, 3.55, 5.352], [-4.612, 6.218, 7.221], [-4.611, 11.545, 7.222], [1.532, 0.897, 7.23], [-1.532, 6.205, 7.229], [-3.082, 8.875, 7.226], [-6.16, 8.879, 7.226], [3.064, 3.557, 7.254], [1.538, 6.2, 7.254], [-0.023, 3.537, 7.255], [-4.622, 7.986, 7.841], [-3.084, 10.654, 7.841], [-0.015, 5.325, 7.858], [1.53, 2.65, 7.86], [-1.527, 7.982, 7.852], [-6.156, 10.67, 7.853], [-1.552, 2.654, 7.88], [-3.086, 5.344, 7.866], [-9.22, 10.64, 7.867], [-1.607, 8.015, 9.721], [-6.167, 10.583, 9.723], [4.535, 2.689, 9.745], [-3.092, 5.245, 9.742], [-4.619, 8.084, 9.734], [-2.998, 10.607, 9.734], [0.07, 5.271, 9.764], [1.526, 2.751, 9.766], [-1.544, 2.657, 9.851], [-0.005, 3.547, 10.378], [-3.079, 8.874, 10.352], [-6.159, 8.88, 10.358], [3.07, 3.527, 10.396], [-3.099, 3.555, 10.39], [1.526, 0.877, 10.398], [-1.551, 6.208, 10.4], [-4.646, 6.24, 10.419], [-4.609, 11.505, 10.417], [-4.82, 6.54, 11.789], [-4.435, 11.2, 11.785], [1.455, 0.992, 11.799], [-1.484, 6.081, 11.802], [-2.786, 8.347, 12.939], [-6.457, 9.38, 12.964], [3.469, 2.841, 13.0], [-3.489, 4.233, 12.981], [0.004, 3.55, 13.028], [-5.017, 6.888, 13.002], [-4.23, 10.853, 12.996], [1.395, 1.114, 13.069], [-1.408, 5.962, 13.073], [2.604, 5.04, 13.671], [3.692, 2.427, 15.586], [-6.469, 9.388, 15.517], [-3.733, 4.637, 15.547], [0.083, 3.587, 15.662], [-2.793, 8.345, 15.488], [2.342, 4.885, 16.16], [1.406, 1.091, 16.187], [-5.104, 7.016, 16.041], [-1.411, 5.972, 16.141], [-4.156, 10.701, 16.128], [3.704, 2.441, 16.874], [-6.486, 9.391, 16.821], [-3.687, 4.589, 16.832], [0.002, 3.537, 16.937], [-2.778, 8.316, 16.792], [2.316, 4.829, 18.79], [1.376, 1.135, 18.767], [-5.094, 6.989, 18.604], [-1.39, 5.93, 18.721], [-4.159, 10.691, 18.717], [-3.688, 4.587, 19.485], [-0.017, 3.534, 19.573], [-6.482, 9.399, 19.432], [-2.773, 8.296, 19.386], [3.707, 2.43, 19.512], [2.323, 4.816, 20.074], [1.332, 1.187, 20.055], [-5.094, 7.009, 19.891], [-1.388, 5.912, 20.01], [-4.136, 10.658, 20.007]]}}, {"contact_face": "(112)", "contact_strains_percent": [6.9, -4.7], "area_angstrom2": 49.2, "formula": "C82La16Si54", "electron_barrier_eV": 2.21, "hole_barrier_eV": 0.7, "interface_energy_J_per_m2": 1.74, "rough_electron_barrier_at_the_opposite_face_eV": 1.3, "k_mesh": [6, 4, 1], "largest_force_eV_per_angstrom": 0.107, "relaxation_settled": true, "thickest_mixed_layer_angstrom": 0.0, "contact_atoms": 44, "contact_atoms_over_3.6_angstrom_from_the_semiconductors": 28, "structure_from_the_learned_potential": {"lattice_angstrom": [[4.615, 2.664, 0.0], [-4.615, 7.993, 0.0], [0.22, 0.019, 38.763]], "species": ["C", "La", "C", "La", "C", "C", "C", "C", "La", "La", "C", "C", "La", "Si", "Si", "Si", "Si", "Si", "C", "C", "C", "C", "C", "C", "Si", "Si", "Si", "Si", "Si", "Si", "C", "C", "C", "C", "C", "C", "Si", "Si", "Si", "Si", "Si", "Si", "C", "C", "C", "C", "C", "C", "Si", "Si", "Si", "Si", "Si", "Si", "C", "C", "C", "C", "C", "C", "Si", "Si", "Si", "Si", "Si", "Si", "C", "C", "C", "C", "C", "C", "Si", "Si", "Si", "Si", "Si", "Si", "C", "C", "C", "C", "C", "C", "Si", "Si", "Si", "Si", "Si", "Si", "C", "C", "C", "C", "C", "C", "Si", "Si", "Si", "Si", "Si", "Si", "C", "C", "C", "C", "C", "C", "Si", "Si", "Si", "Si", "Si", "Si", "C", "C", "C", "C", "C", "C", "Si", "La", "La", "La", "C", "C", "C", "C", "C", "C", "C", "La", "C", "La", "C", "C", "La", "La", "C", "C", "C", "C", "La", "La", "C", "C", "C", "C", "La", "La", "C", "C"], "cartesian_positions_angstrom": [[-2.579, 6.498, -15.611], [-0.539, 8.284, -15.213], [-0.289, 2.563, -15.432], [1.736, 4.379, -15.201], [-3.102, 7.386, -14.8], [-0.819, 3.471, -14.684], [0.574, 6.36, -13.394], [2.691, 2.672, -13.354], [-1.956, 5.384, -13.205], [0.54, 1.042, -13.231], [0.217, 6.891, -12.272], [2.986, 2.08, -12.25], [1.457, 4.411, -11.376], [-3.071, 7.12, -10.472], [3.096, 1.803, -10.374], [0.033, 7.119, -10.383], [-1.536, 4.391, -10.227], [-0.039, 1.802, -10.214], [0.006, 8.889, -9.836], [-1.527, 6.248, -9.818], [-3.046, 8.882, -9.799], [1.506, 6.297, -9.725], [3.124, 3.492, -9.725], [-0.044, 3.529, -9.647], [0.012, 8.89, -7.901], [1.534, 6.204, -7.891], [3.061, 3.558, -7.888], [-1.539, 6.221, -7.884], [-3.075, 8.882, -7.875], [0.005, 3.557, -7.834], [-1.529, 7.999, -7.27], [-4.611, 7.992, -7.255], [-3.076, 5.336, -7.258], [-0.008, 5.34, -7.236], [1.542, 2.655, -7.232], [3.064, 5.324, -7.228], [-3.076, 5.334, -5.36], [-1.534, 7.995, -5.36], [-1.545, 2.662, -5.348], [-0.001, 5.335, -5.349], [0.004, -0.001, -5.358], [1.542, 2.662, -5.347], [0.001, 8.882, -4.722], [1.542, 0.884, -4.72], [1.537, 6.222, -4.717], [-1.54, 6.221, -4.72], [3.08, 3.55, -4.716], [-0.001, 3.553, -4.719], [0.0, 8.882, -2.831], [1.538, 0.888, -2.831], [1.538, 6.217, -2.831], [-1.538, 6.217, -2.831], [3.077, 3.553, -2.831], [0.0, 3.553, -2.831], [-1.538, 9.77, -2.204], [0.0, 1.776, -2.204], [0.0, 7.105, -2.204], [-3.077, 7.105, -2.204], [1.538, 4.441, -2.204], [-1.538, 4.441, -2.204], [-1.538, 9.77, -0.317], [0.0, 1.776, -0.317], [0.0, 7.105, -0.317], [-3.077, 7.105, -0.317], [1.538, 4.441, -0.317], [-1.538, 4.441, -0.317], [-3.077, 5.329, 0.307], [-1.538, 7.993, 0.307], [-1.538, 2.664, 0.307], [0.0, 5.329, 0.307], [0.0, 0.0, 0.307], [1.538, 2.664, 0.307], [-3.077, 5.329, 2.2], [-1.538, 7.993, 2.2], [-1.538, 2.664, 2.2], [0.0, 5.329, 2.2], [0.0, 0.0, 2.2], [1.538, 2.664, 2.2], [-1.538, 9.77, 2.831], [0.0, 1.776, 2.831], [0.0, 7.105, 2.831], [-3.077, 7.105, 2.831], [1.538, 4.441, 2.831], [-1.538, 4.441, 2.831], [-1.539, 9.767, 4.726], [-0.001, 1.774, 4.727], [0.003, 7.104, 4.725], [-3.075, 7.104, 4.726], [1.536, 4.439, 4.726], [-1.538, 4.439, 4.727], [0.002, 8.88, 5.347], [1.537, 0.886, 5.348], [1.539, 6.215, 5.35], [-1.535, 6.216, 5.346], [3.074, 3.55, 5.346], [-0.002, 3.55, 5.349], [-1.528, 6.218, 7.243], [3.065, 3.544, 7.245], [0.004, 8.879, 7.247], [1.542, 6.215, 7.251], [-0.002, 3.546, 7.251], [1.534, 0.886, 7.25], [-3.063, 5.332, 7.846], [-1.534, 7.991, 7.854], [4.604, 2.661, 7.849], [0.004, 5.328, 7.861], [3.073, 5.317, 7.856], [1.53, 2.658, 7.859], [-3.017, 5.359, 9.757], [0.011, 10.628, 9.76], [-1.554, 8.031, 9.768], [0.026, 5.29, 9.78], [-1.554, 2.685, 9.773], [1.46, 2.619, 9.789], [-3.103, 8.861, 10.362], [3.031, 3.52, 10.35], [1.565, 6.244, 10.39], [0.037, 8.886, 10.378], [-0.028, 3.536, 10.39], [-1.503, 6.236, 10.418], [2.964, 3.476, 12.175], [0.035, 7.132, 12.163], [-3.339, 8.054, 12.816], [-0.85, 3.703, 12.861], [3.276, 1.94, 13.085], [1.776, 4.502, 13.077], [1.338, 5.42, 13.88], [-0.776, 9.109, 13.904], [-1.995, 6.096, 14.192], [0.454, 1.623, 14.826], [-1.745, 5.565, 15.325], [2.55, 3.323, 15.462], [-0.024, 2.449, 15.679], [0.328, 7.326, 15.507], [1.568, 5.076, 17.177], [-0.752, 9.107, 17.099], [-3.391, 8.338, 17.488], [-0.983, 4.179, 17.492], [1.035, 6.009, 17.883], [3.32, 2.032, 17.831], [0.255, 2.016, 19.155], [-2.085, 6.082, 19.086], [-0.039, 7.863, 19.494], [2.303, 3.801, 19.546], [-0.264, 2.914, 19.921], [-2.616, 6.99, 19.823], [-1.068, 9.636, 21.227], [1.23, 5.656, 21.165], [-1.339, 4.774, 21.541], [0.987, 0.746, 21.606], [3.015, 2.557, 21.962], [0.688, 6.578, 21.88]]}, "structure_relaxed_in_r2scan": {"lattice_angstrom": [[4.615, 2.664, 0.0], [-4.615, 7.993, 0.0], [0.171, -0.09, 38.788]], "species": ["C", "La", "C", "La", "C", "C", "C", "C", "La", "La", "C", "C", "La", "Si", "Si", "Si", "Si", "Si", "C", "C", "C", "C", "C", "C", "Si", "Si", "Si", "Si", "Si", "Si", "C", "C", "C", "C", "C", "C", "Si", "Si", "Si", "Si", "Si", "Si", "C", "C", "C", "C", "C", "C", "Si", "Si", "Si", "Si", "Si", "Si", "C", "C", "C", "C", "C", "C", "Si", "Si", "Si", "Si", "Si", "Si", "C", "C", "C", "C", "C", "C", "Si", "Si", "Si", "Si", "Si", "Si", "C", "C", "C", "C", "C", "C", "Si", "Si", "Si", "Si", "Si", "Si", "C", "C", "C", "C", "C", "C", "Si", "Si", "Si", "Si", "Si", "Si", "C", "C", "C", "C", "C", "C", "Si", "Si", "Si", "Si", "Si", "Si", "C", "C", "C", "C", "C", "C", "Si", "La", "La", "La", "C", "C", "C", "C", "C", "C", "C", "La", "C", "La", "C", "C", "La", "La", "C", "C", "C", "C", "La", "La", "C", "C", "C", "C", "La", "La", "C", "C"], "cartesian_positions_angstrom": [[-2.571, 6.584, -15.604], [-0.537, 8.406, -15.186], [-0.234, 2.583, -15.41], [1.811, 4.388, -15.144], [-3.094, 7.479, -14.799], [-0.772, 3.529, -14.721], [0.634, 6.401, -13.377], [2.747, 2.765, -13.295], [-1.878, 5.41, -13.236], [0.677, 1.027, -13.072], [0.277, 6.967, -12.279], [3.129, 2.091, -12.256], [1.436, 4.435, -11.333], [-3.058, 7.084, -10.514], [3.151, 1.782, -10.394], [0.036, 7.125, -10.367], [-1.529, 4.373, -10.357], [-0.016, 1.783, -10.001], [0.024, 8.878, -9.808], [-1.51, 6.229, -9.826], [-3.034, 8.875, -9.864], [1.521, 6.292, -9.733], [3.138, 3.475, -9.734], [-0.049, 3.521, -9.644], [0.017, 8.879, -7.894], [1.535, 6.204, -7.896], [3.053, 3.554, -7.867], [-1.536, 6.207, -7.902], [-3.072, 8.871, -7.858], [0.003, 3.562, -7.82], [-1.53, 7.989, -7.279], [-4.613, 7.988, -7.26], [-3.071, 5.33, -7.26], [-0.005, 5.34, -7.238], [1.539, 2.647, -7.234], [3.067, 5.322, -7.23], [-3.073, 5.33, -5.361], [-1.537, 7.99, -5.359], [-1.548, 2.661, -5.345], [-0.003, 5.334, -5.347], [0.003, -0.005, -5.354], [1.541, 2.658, -5.339], [-0.001, 8.878, -4.73], [1.54, 0.882, -4.725], [1.536, 6.221, -4.72], [-1.54, 6.219, -4.724], [3.08, 3.548, -4.721], [-0.001, 3.551, -4.723], [0.0, 8.882, -2.831], [1.538, 0.888, -2.831], [1.538, 6.217, -2.831], [-1.538, 6.217, -2.831], [3.077, 3.553, -2.831], [0.0, 3.553, -2.831], [-1.538, 9.77, -2.204], [0.0, 1.776, -2.204], [0.0, 7.105, -2.204], [-3.077, 7.105, -2.204], [1.538, 4.441, -2.204], [-1.538, 4.441, -2.204], [-1.538, 9.77, -0.317], [0.0, 1.776, -0.317], [0.0, 7.105, -0.317], [-3.077, 7.105, -0.317], [1.538, 4.441, -0.317], [-1.538, 4.441, -0.317], [-3.077, 5.329, 0.307], [-1.538, 7.993, 0.307], [-1.538, 2.664, 0.307], [0.0, 5.329, 0.307], [0.0, 0.0, 0.307], [1.538, 2.664, 0.307], [-3.077, 5.329, 2.2], [-1.538, 7.993, 2.2], [-1.538, 2.664, 2.2], [0.0, 5.329, 2.2], [0.0, 0.0, 2.2], [1.538, 2.664, 2.2], [-1.538, 9.77, 2.831], [0.0, 1.776, 2.831], [0.0, 7.105, 2.831], [-3.077, 7.105, 2.831], [1.538, 4.441, 2.831], [-1.538, 4.441, 2.831], [-1.534, 9.771, 4.722], [0.002, 1.777, 4.724], [0.006, 7.108, 4.721], [-3.072, 7.107, 4.722], [1.541, 4.443, 4.722], [-1.534, 4.443, 4.722], [0.006, 8.884, 5.345], [1.543, 0.889, 5.346], [1.543, 6.219, 5.346], [-1.53, 6.22, 5.343], [3.078, 3.553, 5.344], [0.003, 3.556, 5.347], [-1.521, 6.224, 7.233], [3.072, 3.55, 7.237], [0.01, 8.888, 7.238], [1.55, 6.222, 7.24], [0.005, 3.552, 7.241], [1.541, 0.893, 7.239], [-3.056, 5.34, 7.846], [-1.524, 7.996, 7.856], [4.612, 2.67, 7.852], [0.012, 5.337, 7.864], [3.081, 5.324, 7.856], [1.535, 2.664, 7.861], [-3.004, 5.368, 9.736], [0.029, 10.644, 9.751], [-1.552, 8.036, 9.758], [0.035, 5.298, 9.772], [-1.538, 2.696, 9.755], [1.467, 2.621, 9.772], [-3.088, 8.872, 10.39], [3.041, 3.533, 10.333], [1.582, 6.248, 10.398], [0.044, 8.902, 10.38], [-0.013, 3.544, 10.409], [-1.502, 6.236, 10.447], [2.867, 3.447, 12.132], [0.077, 7.187, 12.109], [-3.317, 8.002, 12.823], [-0.896, 3.772, 12.808], [3.249, 1.984, 13.106], [1.781, 4.475, 13.127], [1.259, 5.407, 13.85], [-0.862, 9.094, 13.893], [-2.144, 6.012, 14.25], [0.406, 1.605, 14.848], [-1.902, 5.599, 15.434], [2.499, 3.301, 15.559], [-0.062, 2.406, 15.726], [0.181, 7.336, 15.535], [1.494, 5.063, 17.187], [-0.837, 9.119, 17.134], [-3.437, 8.29, 17.584], [-1.067, 4.176, 17.513], [0.956, 6.005, 17.887], [3.241, 2.055, 17.883], [0.212, 1.984, 19.209], [-2.123, 6.021, 19.16], [-0.094, 7.844, 19.506], [2.255, 3.775, 19.552], [-0.307, 2.895, 19.956], [-2.65, 6.948, 19.883], [-1.106, 9.605, 21.244], [1.185, 5.642, 21.253], [-1.378, 4.752, 21.596], [0.952, 0.713, 21.65], [2.993, 2.515, 22.007], [0.644, 6.573, 21.949]]}}, {"contact_face": "(112)", "contact_strains_percent": [-4.7, -5.0], "area_angstrom2": 65.6, "formula": "C96La18Si70", "electron_barrier_eV": 2.21, "hole_barrier_eV": 0.7, "interface_energy_J_per_m2": 1.76, "rough_electron_barrier_at_the_opposite_face_eV": 1.29, "k_mesh": [6, 2, 1], "largest_force_eV_per_angstrom": 0.098, "relaxation_settled": true, "thickest_mixed_layer_angstrom": 0.0, "contact_atoms": 50, "contact_atoms_over_3.6_angstrom_from_the_semiconductors": 31, "structure_from_the_learned_potential": {"lattice_angstrom": [[4.615, 2.664, 0.0], [-6.153, 10.658, 0.0], [-2.503, 2.727, 35.034]], "species": ["C", "C", "C", "La", "La", "La", "C", "C", "C", "C", "C", "C", "La", "La", "La", "Si", "C", "C", "C", "Si", "Si", "Si", "Si", "Si", "Si", "Si", "Si", "C", "C", "C", "C", "C", "C", "C", "C", "Si", "Si", "Si", "Si", "Si", "Si", "Si", "Si", "C", "C", "C", "C", "C", "C", "C", "C", "Si", "Si", "Si", "Si", "Si", "Si", "Si", "Si", "C", "C", "C", "C", "C", "C", "C", "C", "Si", "Si", "Si", "Si", "Si", "Si", "Si", "Si", "C", "C", "C", "C", "C", "C", "C", "C", "Si", "Si", "Si", "Si", "Si", "Si", "Si", "Si", "C", "C", "C", "C", "C", "C", "C", "C", "Si", "Si", "Si", "Si", "Si", "Si", "Si", "Si", "C", "C", "C", "C", "C", "C", "C", "C", "Si", "Si", "Si", "Si", "Si", "Si", "Si", "Si", "C", "C", "C", "C", "C", "C", "C", "C", "Si", "Si", "Si", "Si", "Si", "Si", "Si", "Si", "C", "C", "C", "C", "C", "C", "C", "C", "Si", "Si", "Si", "Si", "Si", "La", "La", "C", "La", "C", "C", "C", "C", "La", "La", "La", "C", "C", "C", "C", "C", "C", "La", "La", "La", "C", "C", "C", "C", "C", "C", "La", "La", "La", "C", "C", "C"], "cartesian_positions_angstrom": [[0.641, 6.201, -15.955], [2.678, 2.642, -15.981], [-1.354, 9.671, -15.922], [-1.89, 5.263, -15.49], [-3.906, 8.76, -15.524], [0.126, 1.722, -15.518], [2.189, 3.462, -15.116], [0.218, 6.946, -14.988], [-1.811, 10.442, -14.991], [-2.915, 7.141, -13.592], [-4.912, 10.412, -13.48], [-0.998, 3.676, -13.459], [-2.845, 12.144, -13.379], [1.296, 5.012, -13.277], [-0.677, 8.587, -13.245], [-0.092, 1.99, -12.66], [-2.962, 7.142, -12.323], [-4.791, 10.044, -12.266], [-1.27, 4.052, -12.233], [0.039, 7.063, -10.506], [-1.563, 9.836, -10.489], [-3.06, 7.112, -10.44], [-4.646, 9.809, -10.392], [-1.5, 4.388, -10.38], [-0.017, 1.801, -10.307], [3.08, 1.802, -10.338], [1.548, 4.42, -10.308], [-0.004, 8.886, -9.879], [-1.534, 6.192, -9.844], [-3.096, 8.894, -9.839], [1.557, 6.22, -9.753], [-1.53, 11.566, -9.744], [1.529, 0.898, -9.731], [3.082, 3.558, -9.674], [0.003, 3.553, -9.666], [-0.002, 8.882, -7.944], [-1.534, 6.213, -7.916], [-3.08, 8.885, -7.916], [1.541, 6.221, -7.866], [-1.534, 11.55, -7.865], [-4.618, 11.548, -7.841], [-0.002, 3.554, -7.806], [3.078, 3.554, -7.81], [-1.537, 7.995, -7.306], [-3.08, 5.342, -7.281], [-4.608, 7.985, -7.279], [-3.072, 10.651, -7.26], [-0.003, 5.344, -7.247], [-6.149, 10.653, -7.221], [1.539, 2.661, -7.212], [3.068, 5.335, -7.213], [-4.609, 7.988, -5.369], [-3.072, 10.652, -5.355], [-3.078, 5.337, -5.369], [-1.536, 7.996, -5.38], [-1.543, 2.67, -5.33], [-0.003, 5.34, -5.348], [0.004, -0.005, -5.335], [1.54, 2.662, -5.328], [-1.534, 11.538, -4.724], [1.544, 0.883, -4.714], [-0.002, 8.88, -4.735], [-3.074, 8.876, -4.733], [1.534, 6.227, -4.72], [-1.542, 6.224, -4.731], [3.08, 3.553, -4.711], [0.0, 3.559, -4.715], [-1.538, 11.546, -2.831], [1.538, 0.888, -2.831], [0.0, 8.882, -2.831], [-3.077, 8.882, -2.831], [1.538, 6.217, -2.831], [-1.538, 6.217, -2.831], [3.077, 3.553, -2.831], [0.0, 3.553, -2.831], [-3.077, 12.434, -2.204], [0.0, 1.776, -2.204], [-1.538, 9.77, -2.204], [-4.615, 9.77, -2.204], [0.0, 7.105, -2.204], [-3.077, 7.105, -2.204], [1.538, 4.441, -2.204], [-1.538, 4.441, -2.204], [-3.077, 12.434, -0.317], [0.0, 1.776, -0.317], [-1.538, 9.77, -0.317], [-4.615, 9.77, -0.317], [0.0, 7.105, -0.317], [-3.077, 7.105, -0.317], [1.538, 4.441, -0.317], [-1.538, 4.441, -0.317], [-4.615, 7.993, 0.307], [-3.077, 10.658, 0.307], [-3.077, 5.329, 0.307], [-1.538, 7.993, 0.307], [-1.538, 2.664, 0.307], [0.0, 5.329, 0.307], [0.0, 0.0, 0.307], [1.538, 2.664, 0.307], [-4.615, 7.993, 2.2], [-3.077, 10.658, 2.2], [-3.077, 5.329, 2.2], [-1.538, 7.993, 2.2], [-1.538, 2.664, 2.2], [0.0, 5.329, 2.2], [0.0, 0.0, 2.2], [1.538, 2.664, 2.2], [-3.077, 12.434, 2.831], [0.0, 1.776, 2.831], [-1.538, 9.77, 2.831], [-4.615, 9.77, 2.831], [0.0, 7.105, 2.831], [-3.077, 7.105, 2.831], [1.538, 4.441, 2.831], [-1.538, 4.441, 2.831], [-3.075, 12.44, 4.74], [-0.0, 1.764, 4.737], [-1.544, 9.784, 4.723], [-4.617, 9.773, 4.743], [0.001, 7.102, 4.71], [-3.083, 7.109, 4.722], [1.546, 4.424, 4.722], [-1.53, 4.429, 4.714], [-1.543, 11.55, 5.357], [1.547, 0.891, 5.378], [-0.016, 8.878, 5.327], [-3.064, 8.881, 5.37], [1.541, 6.209, 5.303], [-1.542, 6.217, 5.329], [3.074, 3.551, 5.366], [0.007, 3.542, 5.348], [-1.549, 6.199, 7.205], [1.58, 6.175, 7.18], [-0.031, 8.914, 7.212], [-0.035, 3.513, 7.257], [-3.099, 8.872, 7.279], [1.516, 0.878, 7.302], [3.119, 3.583, 7.31], [-1.514, 11.585, 7.285], [1.504, 7.98, 7.749], [-0.002, 5.314, 7.761], [-4.626, 7.991, 7.832], [-1.547, 2.678, 7.881], [0.004, 0.009, 7.89], [-3.061, 10.663, 7.889], [-1.542, 7.952, 7.922], [1.544, 2.68, 7.904], [1.334, 7.627, 9.565], [0.185, 5.547, 9.576], [-1.052, 7.706, 9.786], [1.627, 2.795, 9.773], [-2.924, 10.676, 9.782], [-3.994, 7.621, 10.241], [-5.918, 10.545, 10.515], [0.848, 4.238, 10.674], [-1.54, 3.055, 10.667], [2.434, 1.447, 10.726], [-2.481, 4.751, 12.493], [-4.79, 8.68, 12.379], [-0.56, 1.312, 12.523], [-2.683, 10.37, 12.763], [-0.504, 6.621, 12.682], [1.541, 3.022, 12.9], [-2.992, 5.601, 13.3], [-0.985, 2.065, 13.47], [-5.171, 9.332, 13.413], [-1.512, 8.34, 14.395], [-3.557, 11.868, 14.653], [0.52, 4.809, 14.559], [-1.98, 3.816, 15.166], [-4.043, 7.394, 14.994], [0.062, 0.274, 15.226], [-1.926, 9.052, 15.382], [2.154, 1.974, 15.591], [0.077, 5.578, 15.485], [-3.004, 5.576, 16.843], [-4.981, 9.015, 16.87], [-0.915, 1.963, 16.96], [1.178, 3.665, 17.357], [-0.905, 7.268, 17.28], [-2.9, 10.741, 17.301], [-3.449, 6.34, 17.775], [-5.43, 9.786, 17.803], [-1.384, 2.757, 17.861]]}, "structure_relaxed_in_r2scan": {"lattice_angstrom": [[4.615, 2.664, 0.0], [-6.153, 10.658, 0.0], [-2.531, 2.666, 35.106]], "species": ["C", "C", "C", "La", "La", "La", "C", "C", "C", "C", "C", "C", "La", "La", "La", "Si", "C", "C", "C", "Si", "Si", "Si", "Si", "Si", "Si", "Si", "Si", "C", "C", "C", "C", "C", "C", "C", "C", "Si", "Si", "Si", "Si", "Si", "Si", "Si", "Si", "C", "C", "C", "C", "C", "C", "C", "C", "Si", "Si", "Si", "Si", "Si", "Si", "Si", "Si", "C", "C", "C", "C", "C", "C", "C", "C", "Si", "Si", "Si", "Si", "Si", "Si", "Si", "Si", "C", "C", "C", "C", "C", "C", "C", "C", "Si", "Si", "Si", "Si", "Si", "Si", "Si", "Si", "C", "C", "C", "C", "C", "C", "C", "C", "Si", "Si", "Si", "Si", "Si", "Si", "Si", "Si", "C", "C", "C", "C", "C", "C", "C", "C", "Si", "Si", "Si", "Si", "Si", "Si", "Si", "Si", "C", "C", "C", "C", "C", "C", "C", "C", "Si", "Si", "Si", "Si", "Si", "Si", "Si", "Si", "C", "C", "C", "C", "C", "C", "C", "C", "Si", "Si", "Si", "Si", "Si", "La", "La", "C", "La", "C", "C", "C", "C", "La", "La", "La", "C", "C", "C", "C", "C", "C", "La", "La", "La", "C", "C", "C", "C", "C", "C", "La", "La", "La", "C", "C", "C"], "cartesian_positions_angstrom": [[0.67, 6.288, -16.021], [2.7, 2.709, -16.013], [-1.31, 9.729, -15.986], [-1.832, 5.312, -15.546], [-3.828, 8.741, -15.528], [0.16, 1.787, -15.503], [2.201, 3.567, -15.193], [0.292, 6.983, -15.005], [-1.742, 10.422, -14.987], [-2.842, 7.186, -13.579], [-4.851, 10.448, -13.447], [-0.914, 3.749, -13.45], [-2.786, 12.19, -13.41], [1.384, 5.08, -13.296], [-0.579, 8.63, -13.134], [0.041, 2.131, -12.619], [-2.857, 7.177, -12.309], [-4.684, 10.035, -12.262], [-1.125, 4.123, -12.212], [0.029, 7.044, -10.507], [-1.597, 9.853, -10.496], [-3.05, 7.109, -10.43], [-4.646, 9.791, -10.377], [-1.498, 4.379, -10.36], [-0.043, 1.788, -10.282], [3.061, 1.784, -10.396], [1.508, 4.372, -10.345], [-0.013, 8.88, -9.906], [-1.537, 6.18, -9.824], [-3.101, 8.884, -9.818], [1.551, 6.193, -9.779], [-1.539, 11.571, -9.737], [1.513, 0.889, -9.74], [3.059, 3.54, -9.699], [-0.017, 3.533, -9.636], [-0.015, 8.875, -7.95], [-1.545, 6.202, -7.906], [-3.091, 8.877, -7.907], [1.531, 6.206, -7.873], [-1.543, 11.547, -7.864], [-4.631, 11.54, -7.846], [-0.014, 3.542, -7.792], [3.062, 3.542, -7.824], [-1.546, 7.987, -7.305], [-3.093, 5.329, -7.284], [-4.619, 7.976, -7.274], [-3.084, 10.647, -7.26], [-0.012, 5.334, -7.242], [-6.163, 10.65, -7.219], [1.53, 2.651, -7.21], [3.054, 5.321, -7.209], [-4.617, 7.982, -5.368], [-3.08, 10.649, -5.355], [-3.087, 5.331, -5.37], [-1.541, 7.992, -5.378], [-1.553, 2.661, -5.33], [-0.008, 5.335, -5.346], [-0.004, -0.007, -5.336], [1.534, 2.656, -5.327], [-1.539, 11.536, -4.725], [1.537, 0.879, -4.714], [-0.007, 8.876, -4.734], [-3.079, 8.874, -4.735], [1.529, 6.223, -4.72], [-1.549, 6.219, -4.734], [3.073, 3.548, -4.709], [-0.007, 3.554, -4.717], [-1.538, 11.546, -2.831], [1.538, 0.888, -2.831], [0.0, 8.882, -2.831], [-3.077, 8.882, -2.831], [1.538, 6.217, -2.831], [-1.538, 6.217, -2.831], [3.077, 3.553, -2.831], [0.0, 3.553, -2.831], [-3.077, 12.434, -2.204], [0.0, 1.776, -2.204], [-1.538, 9.77, -2.204], [-4.615, 9.77, -2.204], [0.0, 7.105, -2.204], [-3.077, 7.105, -2.204], [1.538, 4.441, -2.204], [-1.538, 4.441, -2.204], [-3.077, 12.434, -0.317], [0.0, 1.776, -0.317], [-1.538, 9.77, -0.317], [-4.615, 9.77, -0.317], [0.0, 7.105, -0.317], [-3.077, 7.105, -0.317], [1.538, 4.441, -0.317], [-1.538, 4.441, -0.317], [-4.615, 7.993, 0.307], [-3.077, 10.658, 0.307], [-3.077, 5.329, 0.307], [-1.538, 7.993, 0.307], [-1.538, 2.664, 0.307], [0.0, 5.329, 0.307], [0.0, 0.0, 0.307], [1.538, 2.664, 0.307], [-4.615, 7.993, 2.2], [-3.077, 10.658, 2.2], [-3.077, 5.329, 2.2], [-1.538, 7.993, 2.2], [-1.538, 2.664, 2.2], [0.0, 5.329, 2.2], [0.0, 0.0, 2.2], [1.538, 2.664, 2.2], [-3.077, 12.434, 2.831], [0.0, 1.776, 2.831], [-1.538, 9.77, 2.831], [-4.615, 9.77, 2.831], [0.0, 7.105, 2.831], [-3.077, 7.105, 2.831], [1.538, 4.441, 2.831], [-1.538, 4.441, 2.831], [-3.075, 12.438, 4.738], [-0.001, 1.764, 4.73], [-1.546, 9.785, 4.723], [-4.619, 9.774, 4.742], [0.001, 7.107, 4.707], [-3.083, 7.113, 4.719], [1.547, 4.424, 4.716], [-1.528, 4.43, 4.708], [-1.543, 11.549, 5.36], [1.545, 0.892, 5.373], [-0.015, 8.882, 5.326], [-3.065, 8.882, 5.37], [1.541, 6.212, 5.297], [-1.542, 6.22, 5.322], [3.075, 3.551, 5.364], [0.006, 3.543, 5.34], [-1.541, 6.198, 7.189], [1.591, 6.174, 7.162], [-0.024, 8.918, 7.207], [-0.029, 3.513, 7.238], [-3.099, 8.874, 7.278], [1.512, 0.874, 7.291], [3.121, 3.579, 7.294], [-1.517, 11.586, 7.283], [1.515, 7.979, 7.741], [0.006, 5.316, 7.741], [-4.626, 7.993, 7.855], [-1.543, 2.68, 7.889], [0.001, 0.012, 7.908], [-3.066, 10.66, 7.888], [-1.528, 7.949, 7.916], [1.542, 2.682, 7.876], [1.32, 7.64, 9.558], [0.222, 5.54, 9.543], [-1.044, 7.673, 9.775], [1.653, 2.821, 9.72], [-2.899, 10.73, 9.772], [-3.993, 7.647, 10.271], [-5.897, 10.559, 10.554], [0.875, 4.241, 10.627], [-1.517, 3.066, 10.686], [2.429, 1.483, 10.685], [-2.526, 4.735, 12.512], [-4.777, 8.665, 12.418], [-0.55, 1.307, 12.552], [-2.705, 10.429, 12.767], [-0.551, 6.647, 12.745], [1.523, 3.074, 12.922], [-3.028, 5.606, 13.308], [-0.985, 2.087, 13.476], [-5.16, 9.335, 13.444], [-1.524, 8.35, 14.415], [-3.572, 11.899, 14.66], [0.527, 4.797, 14.602], [-1.975, 3.801, 15.171], [-4.038, 7.384, 15.015], [0.069, 0.271, 15.247], [-1.95, 9.098, 15.378], [2.147, 1.989, 15.617], [0.065, 5.588, 15.51], [-2.982, 5.536, 16.89], [-4.959, 9.008, 16.897], [-0.926, 1.974, 17.0], [1.186, 3.644, 17.397], [-0.908, 7.27, 17.279], [-2.889, 10.752, 17.309], [-3.432, 6.317, 17.811], [-5.42, 9.803, 17.811], [-1.381, 2.742, 17.927]]}}], "notes_on_the_results": {"notes": ["the search could add or remove atoms at the chemical potentials given, as if from a reservoir, and the interface energy includes what that gained; had the two crystals been their only source, with pure elements left over, the same cells would give 1.94 J/m², or less if those elements reacted in turn"]}, "run_times": ["structure search with the learned potential PET-MAD, 4 runs (97 to 221 atoms): 706 to 1,337 s each on 16 vCPUs (AMD EPYC).", "r²SCAN relaxation in our DFT code, 3 runs (152 to 221 atoms): 204 to 435 s each on 16 vCPUs (AMD EPYC).", "r²SCAN single point in our DFT code (221 atoms): 673 s on 16 vCPUs (Intel Xeon).", "r²SCAN single point in our DFT code, 2 runs (152 to 184 atoms): 94 to 170 s each on 16 vCPUs (AMD EPYC, Intel Xeon)."]}